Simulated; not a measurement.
{"formula": "Sc3Mg2Cu2", "space_group": "Cmmm", "property": "magnetic ground state among collinear orders", "method": {"name": "r²SCAN", "program": "dft", "known_error": "On metals with no moment on V to Ni or in an f shell in our tests, it told rightly whether a magnet has a net moment or is an antiferromagnet in 4 of 7, gave moments to 7 of 18 that have no magnetic order, and made weak magnets' moments several times too large. Its competing phases and elements may have used any of our builds. Put on one zero, their energies agreed within 0.13 meV per atom in nine of ten, but about one magnetic run in fifty ended in another state."}, "notes": ["The moments are spins alone, and a site's is that within a sphere whose radius is about 0.4 of its atom's shortest bond.", "A label such as Sc1 counts that element's sites, in the structure's order.", "The polarisation is averaged over about 0.1 eV."], "caution": "Some of these results are doubtful; see the notes after them.", "structure": {"cell": {"a": 4.22, "b": 20.111, "c": 3.293}, "sites": [["Sc", "2a", 0, 0, 0], ["Sc", "4i", 0, 0.1759, 0], ["Mg", "4j", 0, 0.4167, 0.5], ["Cu", "4j", 0, 0.2829, 0.5]], "relaxed_in": "r²SCAN", "starting_structure": "a calculated one from the Alexandria database"}, "values": {"magnetic_order": "ferromagnetic", "kind_of_order_is_decided_in_this_method": false, "net_moment_μB_per_formula_unit": 0.5, "magnetisation_T": 0.042, "site_moments_μB": {"Sc1": 0.3}, "spin_polarisation_at_fermi_level_percent": 11, "list_of_orders": [{"order": "parallel spins", "energy_meV_per_magnetic_atom": 0}, {"order": "spins opposed in none of the Sc1–Sc1 pairs at 3.29 Å, all at 4.22 Å and half at 10.27 Å", "energy_meV_per_magnetic_atom": 2.1}, {"order": "spins opposed in none of the Sc1–Sc1 pairs at 3.29 Å, none at 4.22 Å and all at 10.27 Å", "energy_meV_per_magnetic_atom": 3.7}, {"order": "spins opposed in half of the Sc1–Sc1 pairs at 3.29 Å, none at 4.22 Å and none at 10.27 Å (0.2 μB on Sc)", "energy_meV_per_magnetic_atom": 13.8}]}, "ground_state": {"method": "r²SCAN", "program": "dft", "energy_above_hull_meV_per_atom": 38}, "notes_on_the_results": {"notes": ["By their coarse meshes of k-points, the list's energies can be several meV off.", "The magnetic order is undecided, since the lowest states are too close to rank with confidence. One of them has opposed spins and no net moment, and the values are for another. DFT often gives a metal weak moments that the real one lacks, so this one's may not be real.", "This is the lowest state found from eight collinear starts. The list's distances and energies, per magnetic atom, are from rougher runs with fewer k-points, on the structure relaxed from parallel spins. With the full k-points, and relaxed only where that promised a gain, the best other state lies 1.2 meV per magnetic atom higher. The list leaves out the state without moments, which lies at +18.5. The atoms that count as magnetic here are 1/3 of the Sc."]}}